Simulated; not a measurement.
{"formula": "Sc5Pt4Al", "space_group": "P4/mmm", "property": "electric field gradients and quadrupole couplings", "method": {"name": "r²SCAN", "program": "dft", "known_error": "These runs use's own PAW data, which differ from the ground state's."}, "notes": ["The gradients are for atoms at rest. Vzz is the tensor's principal value of largest size. A coupling is the size of eQVzz/h, for the isotope's tabulated quadrupole moment Q (Stone, IAEA, INDC(NDS)-0833, 2021). A site's number counts its element's sites in the structure's order.", "Spin–orbit coupling is left out, which can move the gradients at and beside Pt. In our tests it moved some heavy elements' by next to nothing, and Bi's in Bi₂Se₃ by over half."], "caution": "Some of these results are doubtful; see the notes after them.", "structure": {"cell": {"a": 3.302, "c": 16.553}, "sites": [["Sc", "1a", 0, 0, 0], ["Sc", "2g", 0, 0, 0.1979], ["Sc", "2g", 0, 0, 0.3928], ["Pt", "2h", 0.5, 0.5, 0.1005], ["Pt", "2h", 0.5, 0.5, 0.301], ["Al", "1d", 0.5, 0.5, 0.5]], "relaxed_in": "r²SCAN", "starting_structure": "a calculated one from the Alexandria database"}, "values": {"sites": {"Sc1": {"Vzz_1e21_V_per_m2": -0.38, "asymmetry": 0.0, "isotope": "45Sc", "quadrupole_coupling_size_MHz": 2.02, "highest_NQR_line_MHz": 0.433}, "Sc2": {"Vzz_1e21_V_per_m2": -0.13, "asymmetry": 0.0, "isotope": "45Sc", "quadrupole_coupling_size_MHz": 0.715, "highest_NQR_line_MHz": 0.153}, "Sc3": {"Vzz_1e21_V_per_m2": 0.85, "asymmetry": 0.0, "isotope": "45Sc", "quadrupole_coupling_size_MHz": 4.55, "highest_NQR_line_MHz": 0.974}, "Pt1": {"Vzz_1e21_V_per_m2": 1.12, "asymmetry": 0.0, "Vzz_axis": "along c"}, "Pt2": {"Vzz_1e21_V_per_m2": -5.61, "asymmetry": 0.0, "Vzz_axis": "along c"}, "Al": {"Vzz_1e21_V_per_m2": -0.14, "asymmetry": 0.0, "isotope": "27Al", "quadrupole_coupling_size_MHz": 0.511, "highest_NQR_line_MHz": 0.153}}}, "ground_state": {"method": "r²SCAN", "program": "dft", "energy_above_hull_meV_per_atom": 73, "magnetic_order": "none"}, "notes_on_the_results": {"notes": ["At Pt1, a coarser mesh of k-points changes the gradient by 14%.", "By Löwdin's projections in the DFT code, Pt1's d orbitals hold 9.06 electrons, and dxy + dx²−y² − (dxz + dyz)/2 − dz² is −0.01, with z along the axis of Vzz; Pt2's d orbitals hold 9.03 electrons, and dxy + dx²−y² − (dxz + dyz)/2 − dz² is +0.01, with z along the axis of Vzz. These counts move charge from anions to cations, so they compare only between sites with like neighbours, and to about 0.03 electron. A positive imbalance makes Vzz more positive, but uneven p orbitals, which aren't counted, often outweigh it.", "The gradient at Pt1 and Pt2 is what is left of large parts that cancel.", "At Sc1, Sc2, Sc3 and Al, a coarser mesh of k-points may change the gradient by up to a quarter, or by 0.04 × 10²¹ V/m² where it is small.", "We haven't compared a gradient at Pt1 and Pt2 with measurement, so the known error doesn't cover it."]}, "run_times": {"this_property": ["r²SCAN single point with electric field gradients (10 atoms, 2,166 k-points): 75 s on 4 vCPUs (Intel Xeon).", "r²SCAN single point with electric field gradients on a coarser k-mesh as a check (10 atoms, 1,024 k-points): 32 s on 4 vCPUs (Intel Xeon).", "r²SCAN single point (10 atoms, 484 k-points): 19 s on 4 vCPUs (AMD EPYC).", "Together these used 8.4 vCPU-minutes."]}}